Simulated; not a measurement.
{"formula": "Ba2AuIn2", "space_group": "Amm2", "property": "plasma frequency and Fermi velocity", "method": {"name": "r²SCAN", "program": "The DFT code and BoltzTraP2 26.3.1", "known_error": "In our tests on 28 metals, its plasma frequencies missed the measured ones by 13% in the median and were mostly too high, most of all in the magnets Fe and FeSn, at 1.7 and 2.6 times the measured."}, "notes": ["BoltzTraP2 interpolated the bands from 204 irreducible k-points. The sums over the Fermi surface are at 300 K, without spin–orbit coupling. The plasma frequency is Drude's, unscreened. All electrons are taken to have one mean free path λ, which isn't calculated. Correlations that make electrons heavier are left out."], "values": {"plasma_frequency_eV": 3.53, "rms_fermi_velocity_1e5_m_per_s": 5.33, "resistivity_times_mean_free_path_1e-16_ohm_m2": 22.1, "lowest_plasma_frequency_eV": 2.0, "highest_plasma_frequency_eV": 4.25, "resistivity_times_mean_free_path_along_best_axis_1e-16_ohm_m2": 14.9, "resistivity_times_mean_free_path_along_worst_axis_1e-16_ohm_m2": 58.3}, "structure": {"cell": {"a": 4.391, "b": 4.919, "c": 15.593}, "sites": [["Ba", "2a", 0, 0, 0], ["Ba", "2a", 0, 0, 0.2444], ["Au", "2b", 0.5, 0, 0.4194], ["In", "2b", 0.5, 0, 0.6184], ["In", "2b", 0.5, 0, 0.8233]], "relaxed_in": "r²SCAN", "starting_structure": "a calculated one from the Alexandria database"}, "ground_state": {"method": "r²SCAN", "program": "dft", "energy_above_hull_meV_per_atom": 107, "magnetic_order": "none"}, "notes_on_the_results": {"notes": ["The plasma frequency is 4.25 eV along a, 3.92 along b and 2.00 along c, with a root mean square of 3.53. On their own k-mesh, these sums have 0.57 states per eV and atom at the Fermi level.", "The resistivity times λ is 14.9 × 10⁻¹⁶ Ω m² along a, 19.4 along b and 58.3 along c, with a harmonic mean of 22.1."]}, "run_times": {"this_property": ["r²SCAN single point with band energies, 2 runs (5 atoms, 280 k-points): 24 s (bands at 204 k-points) and 51 s (bands at 88 k-points) on 4 vCPUs (Intel Xeon).", "r²SCAN single point with band energies (5 atoms, 280 k-points, bands at 320 k-points): 17 s on 16 vCPUs (Intel Xeon).", "BoltzTraP2, band interpolation and Boltzmann transport, 2 runs (5 atoms, 5 bands): 7 s (88 irreducible k-points) and 7 s (204 irreducible k-points) on 4 vCPUs (AMD EPYC).", "Together these used 10 vCPU-minutes."]}}